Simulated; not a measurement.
{"formula": "BaMn(SO4)2", "space_group": "R-3", "property": "refractive index and optical absorption", "method": {"name": "r²SCAN+U by independent particles, moved to HSE06's gap, without excitons, local fields, phonons or spin–orbit coupling", "program": "dft", "known_error": "We have no test on magnets, and in our tests on 54 other crystals with direct gaps over 1.2 eV, it missed the refractive index measured below the gap by 3% on average."}, "notes": ["In a magnet one shift for all transitions is crude, and those within an ion's own shell, which colour many such crystals, are missing.", "The onsets share the error of HSE06's gap. We have no test on such salts of divalent manganese, and in our tests on ten ionic halides without moments, to which it gave 4 to 6 eV, HSE06 was 1.1 to 2.6 eV narrower than the measured band gap.", "The remaining notes are on the crystal's structure and ground state.", "In our tests on oxides of divalent Mn or Ni, the gap in r²SCAN with a U was mostly too narrow, by up to 1.8 eV.", "r²SCAN+U can choose the wrong magnetic order, or give one to a crystal that really has none."], "caution": "The crystal's structure or ground state is in some doubt; see the notes after the results.", "values": {"refractive_index_at_long_wavelengths": 1.68, "electronic_permittivity": 2.81, "refractive_index_at_589_nm": 1.69, "refractive_index_at_589_nm_by_polarisation": {"across c": 1.69, "along c": 1.68}, "birefringence_at_long_wavelengths": 0.016, "birefringence_at_589_nm": 0.016, "abbe_number": 74, "onset_of_direct_absorption_at_1_per_μm_eV": 7.41, "onset_above_band_gap_eV": 1.1, "onset_of_direct_absorption_at_10_per_μm_eV": 8.07, "direct_absorption_at_589_nm_per_μm": 0, "efficiency_of_an_ideal_solar_cell_0.5_μm_thick_by_direct_absorption_percent": 0.0}, "structure": {"cell": {"a": 4.956, "c": 22.233}, "sites": [["Ba", "3a", 0, 0, 0], ["Mn", "3b", 0, 0, 0.5], ["S", "6c", 0, 0, 0.246], ["O", "6c", 0, 0, 0.3129], ["O", "18f", 0.0087, 0.2884, 0.2255]], "relaxed_in": "r²SCAN+U (U = 1.7 eV on Mn)", "starting_structure": "a calculated one from the Alexandria database"}, "ground_state": {"method": "r²SCAN+U", "program": "dft", "energy_above_hull_meV_per_atom": 9, "magnetic_order": "ferromagnetic", "kind_of_order_is_decided_in_this_method": false}, "notes_on_the_results": {"notes": ["Every transition is moved up by 1.12 eV, which makes the least direct gap 6.68 eV, as in HSE06. The band gap in HSE06 is 6.30 eV, and without phonons nothing is absorbed between the two.", "The transition across r²SCAN+U's least direct gap, at Γ, is forbidden or nearly so: its Kane energy 2|p|²/m is under 0.01 eV. The first transition at that point whose mean Kane energy is 1 eV or more lies 2.58 eV higher.", "Direct absorption that is under 1 per μm, but can still matter in a thick piece, begins at the least direct gap of 6.68 eV.", "Some polarisation reaches 1 per μm at 7.37 eV, and at 7.55 eV all of them do, a spread of 0.17 eV. By axis, it is first reached at 7.37 eV across c and 7.55 eV along c.", "Up to 14 eV, the mean ε₂, smoothed, has peaks of 0.99 at 8.3 eV, 2.0 at 9.0 eV and 3.7 at 12.1 eV.", "The remaining notes are on the crystal's structure and ground state.", "The magnetic order is undecided, since the lowest states are too close to rank with confidence.", "The gap depends on the order: in r²SCAN+U and on the same k-points, another state, with opposed spins and no net moment, has a gap that is 0.26 eV wider."]}, "run_times": {"this_property": ["HSE06 single point with band energies (12 atoms, 32 k-points, bands at 2 k-points, spin-polarised): 21 s on 16 vCPUs (AMD EPYC).", "r²SCAN+U single point with independent-particle optics, 2 runs (12 atoms, 256 k-points, spin-polarised): 15 s (1 k-point for the optics, 35 empty bands) and 3.9 min (48 empty bands) on 16 vCPUs (AMD EPYC).", "Together these used 72 vCPU-minutes."]}}